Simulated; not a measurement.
{"formula": "Ag3IrCl8", "space_group": "C222", "property": "Mössbauer parameters", "of": {"nucleus": "193Ir"}, "method": {"name": "r²SCAN+rVV10", "program": "dft", "known_error": "These runs use the DFT code's usual PAW data, as the ground state did."}, "notes": ["The hyperfine field rests on the calculated magnetic order, leaves out its orbital and dipolar parts, which can be as large, and isn't given as a value. It has hardly been tested at this nucleus, and may be several times off.", "Spin–orbit coupling is left out, which can move the gradients at and beside Ir. In our tests it moved some heavy elements' by next to nothing, and Bi's in Bi₂Se₃ by over half.", "The gradients are those of the magnetic state, whose order, uneven filling of the orbitals or slight distortion can give a site a gradient or an asymmetry that the structure's symmetry forbids.", "The remaining notes are on the crystal's structure and ground state.", "Without a U, r²SCAN+rVV10 can turn an insulating oxide or halide with moments into a metal.", "r²SCAN+rVV10 can give a metal moments that are too large, or that the real one lacks, and can choose the wrong order."], "structure": {"cell": {"a": 6.956, "b": 10.858, "c": 7.581}, "sites": [["Ag", "2a", 0, 0, 0], ["Ag", "4k", 0.25, 0.25, 0.7549], ["Ir", "2d", 0, 0, 0.5], ["Cl", "4g", 0, 0.2267, 0], ["Cl", "4h", 0, 0.2148, 0.5], ["Cl", "8l", 0.2396, -0.003, 0.7154]], "relaxed_in": "r²SCAN+rVV10", "starting_structure": "a calculated one from the Alexandria database"}, "values": {"sites": {"Ir": {"isomer_shift_mm_per_s": -1.41, "quadrupole_splitting_mm_per_s": -1.0, "Vzz_1e21_V_per_m2": -6.47, "asymmetry": 0.02, "Vzz_axis": "along b (towards a neighbouring Cl)", "contact_hyperfine_field_T": null}}}, "ground_state": {"method": "r²SCAN+rVV10", "program": "dft", "energy_above_hull_meV_per_atom": 2, "magnetic_order": "antiferromagnetic"}, "notes_on_the_results": {"notes": ["The parameters are for atoms at rest. Velocities are for the γ ray of 73 keV. The splitting has the sign of eQVzz, for the ground level's tabulated quadrupole moment Q of +751 mb (Stone, IAEA, INDC(NDS)-0833, 2021).", "At Ir the calculation gives a contact hyperfine field of zero.", "By Löwdin's projections in the DFT code, Ir's d orbitals hold 7.53 electrons, and dxy + dx²−y² − (dxz + dyz)/2 − dz² is −0.09, with z along the axis of Vzz. These counts move charge from anions to cations, so they compare only between sites with like neighbours, and to about 0.03 electron. A positive imbalance makes Vzz more positive, but uneven p orbitals, which aren't counted, often outweigh it.", "The isomer shift is against Ir metal, from the density at the nucleus by a straight line that is fitted to the measured shifts of 7 sites. So few sites make the known error itself unsure, and five of them are complex ions, which we calculated in salts of our own choice.", "The remaining notes are on the crystal's structure and ground state.", "Spin–orbit coupling takes the ground state's density of states at the Fermi level from 0.32 to 0.42 per eV per atom."]}, "run_times": {"this_property": ["r²SCAN+rVV10 single point with electric field gradients (24 atoms, 360 k-points, spin-polarised): 4.0 min on 16 vCPUs (Intel Xeon).", "r²SCAN+rVV10 single point with electric field gradients on a coarser k-mesh as a check (24 atoms, 192 k-points, spin-polarised): 4.5 min on 16 vCPUs (Intel Xeon).", "r²SCAN+rVV10 single point (24 atoms, 192 k-points, spin-polarised): 3.6 min on 16 vCPUs (Intel Xeon).", "Together these used 3.2 vCPU-hours."]}}